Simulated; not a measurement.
{"formula": "Sr3Fe2SnO9", "space_group": "P-3m1", "property": "magnetic ground state among collinear orders", "method": {"name": "r²SCAN+U (U = 2.5 eV on Fe)", "program": "dft", "known_error": "On oxides and halides with a U in our tests, it told rightly whether a magnet has a net moment or is an antiferromagnet in 158 of 184, missed measured ordered moments by 0.3 μB on average, and gave an order to 10 of 11 that really have none. Its competing phases and elements may have used one too. Put on one zero, their energies agreed within 0.13 meV per atom in nine of ten, but about one magnetic run in fifty ended in another state."}, "notes": ["The moments are spins alone, and a site's is that within a sphere whose radius is about 0.4 of its atom's shortest bond.", "A label such as O2 counts that element's sites, in the structure's order.", "The values with spin–orbit coupling rest on a further run, with no atom moved and the spins started along c. All the others leave it out.", "The polarisation is averaged over about 0.1 eV."], "caution": "Some of these results are doubtful; see the notes after them.", "structure": {"cell": {"a": 5.551, "c": 6.795}, "sites": [["Sr", "1a", 0, 0, 0], ["Sr", "2d", "1/3", "2/3", 0.3262], ["Fe", "2d", "1/3", "2/3", 0.837], ["Sn", "1b", 0, 0, 0.5], ["O", "3e", 0.5, 0, 0], ["O", "6i", 0.1706, 0.8294, 0.6744]], "relaxed_in": "r²SCAN+U (U = 2.5 eV on Fe)", "starting_structure": "a calculated one from the Alexandria database"}, "values": {"magnetic_order": "ferromagnetic", "kind_of_order_is_decided_in_this_method": true, "net_moment_μB_per_formula_unit": 8.0, "magnetisation_T": 0.51, "site_moments_μB": {"Fe": 3.51, "O2": 0.05}, "spin_polarisation_at_fermi_level_percent": 73, "whole_band_gap_of_the_insulating_spin_eV": 1.8, "with_spin_orbit": {"sizes_of_spin_moments_μB": {"Fe": 3.5}, "net_spin_moment_μB_per_formula_unit": 8.0}, "without_it_on_the_same_k_points": {"sizes_of_spin_moments_μB": {"Fe": 3.51}, "net_spin_moment_μB_per_formula_unit": 8.0}, "list_of_orders": [{"order": "parallel spins", "energy_meV_per_magnetic_atom": 0}, {"order": "spins opposed in none of the Fe–Fe pairs at 3.90 Å and all at 5.59 Å", "energy_meV_per_magnetic_atom": 6.6}, {"order": "spins opposed in 1/6 of the Fe–Fe pairs at 3.90 Å and 1/3 at 5.59 Å", "energy_meV_per_magnetic_atom": 50}, {"order": "spins opposed in 1/3 of the Fe–Fe pairs at 3.90 Å and 1/3 at 5.59 Å", "energy_meV_per_magnetic_atom": 98}, {"order": "spins opposed in all of the Fe–Fe pairs at 3.90 Å and none at 5.59 Å", "energy_meV_per_magnetic_atom": 328}]}, "ground_state": {"method": "r²SCAN+U", "program": "dft", "energy_above_hull_meV_per_atom": 38}, "notes_on_the_results": {"notes": ["By their coarse meshes of k-points, the list's energies can be several meV off.", "The pairs that O bridges at over 140° are Fe–O–Fe at 3.90 Å (180°).", "This is the lowest state found from ten collinear starts. The list's distances and energies, per Fe, are from rougher runs with fewer k-points, on the structure relaxed from parallel spins. With the two compared states relaxed and with the full k-points, the best other state lies 14.0 meV per Fe higher. The list leaves out further states, from +114 up.", "The Fe ions lie on a symmetry axis and, by a rough count from the net moment, may have their d level partly filled, and no run started from a Jahn–Teller distortion that alternates from ion to ion. So r²SCAN+U could have missed a gap that needs such a distortion, or an order of the orbitals or charges.", "The electrons with a U may settle in several states, and this is the lowest that a search found in this cell.", "It is a half-metal, with its gap in the minority spin. The polarisation's average reaches an edge of that gap, so the polarisation isn't a half-metal's 100% in the other spin, and the crystal may only be near one.", "The crystal comes out as a metal with its U, which suits insulators: a U favours moments, and an order of charges or orbitals that would open a gap can be missed."]}}